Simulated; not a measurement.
{"formula": "ZrGe", "space_group": "Pnma", "property": "vacancy", "of": {"defect": "Zr vacancy", "charge": 0}, "method": {"name": "r²SCAN supercell, relaxed in a fixed cell", "program": "dft", "known_error": "In 25 pure metals the vacancy's energy was 0.3 eV from the measured one on average and up to 1.1 eV off; no alloy or metallic compound was checked, and of magnetic compounds only two oxides, whose O vacancies were 0.3 and 0.9 eV too high."}, "notes": ["It is in a supercell of 48 atoms that repeats every 9.7 Å.", "In the compound the chemical potential of Zr is at most its element's, and wherever it is lower, the vacancy costs less by as much."], "values": {"formation_energy_with_its_atom_put_in_its_element_eV": 3.24, "the_same_with_no_atom_moved_eV": 3.48, "element_as": "ω-Zr (space group P6/mmm, lower in r²SCAN than its usual form)", "change_of_net_moment_muB": 0.0}, "structure": {"cell": {"a": 7.102, "b": 3.916, "c": 5.408}, "sites": [["Zr", "4c", 0.1773, 0.25, 0.1314], ["Ge", "4c", 0.0476, 0.25, 0.6532]], "relaxed_in": "r²SCAN", "starting_structure": "a calculated one from the Materials Project"}, "ground_state": {"method": "r²SCAN", "program": "dft", "energy_above_hull_meV_per_atom": 0, "magnetic_order": "none"}, "notes_on_the_results": {"notes": ["Relaxing moves the nearest atoms: 7 Ge by up to 0.17 Å inwards.", "A learned potential (PET-OMat) gave DFT its first guess, and found no other low minimum by pushing the atoms around this vacancy."]}, "run_times": {"this_property": ["The learned potential PET-OMat, relaxations of a supercell with a vacancy (47 atoms, 1 defect position): 23 s on 16 vCPUs (AMD EPYC).", "r²SCAN relaxation in a fixed cell, 2 runs (18 k-points): 2.3 min (47 atoms, 4 steps) and 5.1 min (48 atoms, 3 steps) on 16 vCPUs (AMD EPYC).", "r²SCAN single point, 5 runs: from 44 s (8 atoms, 1,080 k-points) to 17 min (47 atoms, 180 k-points) on 16 vCPUs (AMD EPYC), summing to 24 min.", "r²SCAN single point (8 atoms, 108 k-points): 10 s on 4 vCPUs (AMD EPYC).", "Together these used 8.6 vCPU-hours.", "Its runs, timed or not, include those on the perfect crystal, but not any shared ones behind its element's energy."]}}